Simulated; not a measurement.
{"formula": "ScVO3", "space_group": "Pnma", "property": "orbital make-up of the electronic states", "method": {"name": "r²SCAN+U (U = 1 eV on V), with Löwdin's projections of the states", "program": "our DFT code", "known_error": "In our tests on eleven compounds of Cr to Ni, VASP's U, which acts on other orbitals than our DFT code's, gave the d states 1 to 9 points more of the valence edge, in one made the lowest empty state another band's, and moved the d states' centre up by up to 0.4 eV and the anion's p down by up to 0.6 in the five where those were compared, while another choice of orbitals often changes a share by 10 to 60% of itself."}, "notes": ["Our DFT code projects the states on free atoms' orbitals, made orthogonal by Löwdin's method, and our own script averages over energy, so counts and shares are approximate.", "A shell's centre is the mean energy of the middle 80% of its filled states, over all its element's atoms, and its marks are the means around their 10% and 90% points. Its count includes its share of the bonds, so a formally empty shell has one too.", "What a shell has below the lowest energy that is counted, as in the 2s bands of N, O and F, is left out, so its count can be short.", "Energies are from the valence-band top, and states are counted down to −12 eV. A shell may have gaps between its marks, so its centre is a mean and needn't be a level. Weight in a distant band can pull a mark far out, and the centre too.", "The U lowers the filled states of the shell that it acts on and raises the empty ones, so these figures depend on its size.", "The shares of the highest filled and the lowest empty state are means over any states that are degenerate with them. Those within 0.3 eV can differ, since a flatter band nearby can outweigh that state.", "The rest of the states lies in shells that aren't named, such as most elements' outer s, or in no orbital, as between the atoms. Most metals' empty p shells aren't projected on, so their neighbours' counts and shares take in part of that weight.", "The d shell of Sc is wide enough to take in part of the neighbours' states, so its weight in the filled states can be too high.", "The remaining notes are on the crystal's structure and ground state.", "In our tests on oxides, the gap in r²SCAN with a U missed measured ones by 0.5 eV on average, and was about as often too wide as too narrow.", "r²SCAN+U can choose the wrong magnetic order, or give one to a crystal that really has none."], "caution": "The crystal's structure or ground state is in some doubt; see the notes after the results.", "values": {"filled_shells": {"Sc 3d": {"electrons_per_atom": 1.2, "centre_eV": -4.61, "lower_mark_eV": -6.2, "upper_mark_eV": -2.6}, "V 3d": {"electrons_per_atom": 3.1, "centre_eV": -2.41, "lower_mark_eV": -6.0, "upper_mark_eV": -0.1}, "O 2p": {"electrons_per_atom": 5.0, "centre_eV": -4.33, "lower_mark_eV": -6.1, "upper_mark_eV": -2.7}}, "shares_within_0.3_eV_of_the_valence_band_top_percent": {"V 3d": 77, "O 2p": 19, "Sc 3d": 3, "the rest": 1}, "shares_within_0.3_eV_of_the_conduction_band_bottom_percent": {"V 3d": 80, "O 2p": 12, "Sc 3d": 7, "the rest": 2}, "shares_of_the_highest_filled_state_percent": {"V 3d": 74, "O 2p": 22, "Sc 3d": 3, "the rest": 1}, "shares_of_the_lowest_empty_state_percent": {"V 3d": 83, "O 2p": 11, "Sc 3d": 5, "the rest": 1}}, "structure": {"cell": {"a": 5.336, "b": 7.692, "c": 5.035}, "sites": [["Sc", "4c", 0.0662, 0.25, 0.4787], ["V", "4a", 0, 0, 0], ["O", "4c", 0.43, 0.25, 0.6444], ["O", "8d", 0.1946, 0.5746, 0.6868]], "relaxed_in": "r²SCAN+U (U = 1 eV on V)", "starting_structure": "a calculated one from the Materials Project"}, "ground_state": {"method": "r²SCAN+U", "program": "our DFT code", "energy_above_hull_meV_per_atom": 35, "magnetic_order": "antiferromagnetic"}, "notes_on_the_results": {"notes": ["The remaining notes are on the crystal's structure and ground state.", "The electrons with a U may settle in several states, and this is the lowest that a search found in this cell."]}, "run_times": {"this_property": ["Our DFT code, r²SCAN+U single point with density of states (20 atoms, 100 k-points, 968-point k-mesh for the density of states, spin-polarised): 83 s on 16 vCPUs (AMD EPYC)."]}}